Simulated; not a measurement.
{"case": "H as an interstitial at the interface of TiN(111) on GaN(10-10)", "method": "The results below are calculated by density functional theory, and not measured. Each follows the name of its functional. The learned potential PET-MAD relaxed 154 starting structures. From its lowest, the roomiest holes, forms found in other regions and displacements of the best, r²SCAN in our DFT code (PAW, 500 eV, Gaussian smearing of 0.1 eV) relaxed 23 to 0.02 eV/Å on a shifted 4×4 k-mesh, and gave the listed sites' values on 8×8. The slab has a dipole correction. Its two ends are held, at the distance that PET-MAD's relaxation or else the clean cell gave, unless r²SCAN's stress across it was over 0.3 GPa and so reset that. HSE06, also in our DFT code, ran on the whole cell at r²SCAN's structures. Its value is its difference from r²SCAN on 5×5, added to r²SCAN's. Taking that on 4×4 instead moves the energies and shifts that are given by up to 0.02 eV. For 3 of HSE06's sites our DFT code warned that a state with a gap or unpaired electrons might lie lower, which wasn't pursued. Band edges are the bulk crystal's in the same functional, placed in the cell by the potential at its atoms. For the lower density, only each region's lowest site, and any undistorted rival of a distorted one, were relaxed again by r²SCAN in a wider cell, with spin where they had it and values on 3×3. The meshes leave a change of under about 0.03 eV between the densities unresolved. A site has spin only where a moment is given. Nothing has spin–orbit coupling.", "check_against_measurements": "Too few measurements were found to check this method on compounds: r²SCAN missed 5 measured shifts of the barrier, all but one by hydrogen at an unknown density, by 0.06 eV (root mean square), against 0.14 eV for guessing no change. At contacts on Si and Ge the same method failed its checks of both segregation energies and shifts. No measurement tested a segregation or partition energy at a contact on a compound, which site is lowest, the barriers themselves, or any value in HSE06 or at the lower density.", "numerical_checks": "In 24 cases at contacts, r²SCAN single points in VASP came within 0.08 eV of our DFT code's for one segregation energy each and any shift, and a finer k-mesh moved those by up to 0.04 eV. A longer search found no lower site for that energy but for a form of Se in Si that only a dense sheet can take. A slab thinner by a fifth moved four dopants' energies at one contact by up to 0.07 eV from the semiconductor's interior and 0.13 eV from the metal's.", "limits": "This is one ordered interface at 0 K, with one dopant atom in each cell. It has no steps, dislocations, vacancies, clusters or second phases, which can dominate a real sample, and nothing tests whether so much of the dopant would dissolve.", "interface": "Calculated figures here are r²SCAN's, unless another method is named. TiN (rock salt, space group Fm-3m, with a = 4.23 Å before straining) is laid with its (111) face on GaN(10-10), and its [−1 −1 2] direction along the semiconductor's [0 0 0 1]. The semiconductor has r²SCAN's own lattice, and the contact is strained to fit it, by +0.0% along that direction and +6.4% across it. That leaves it under a mean tension of 10.9 GPa, which a relaxed film lacks. That stress lowers a dopant's energy inside the contact by about 0.34 eV for each 5 Å³ that it adds, and does the opposite for one that shrinks the crystal. This orientation was picked because it fits a small cell, and needn't be the one in which a real film grows. The GaN ends in a plane of 2 Ga and 2 N. The next plane has 4 N and 2 Ti, and the one over it 2 Ti. At the interface, 2 Ti lie off the contact's own sites, and are counted with it. The bonds from the semiconductor to the contact, up to 1.2 times the sum of the covalent radii, are 2 Ga–N of 1.97 Å and 2 N–Ti of 1.97 Å. The slab has 23 Å of the semiconductor under 17 Å of the contact. The contact's far face is held on the strained crystal's sites, and is bare. Hydrogen closes every bond of the semiconductor's far face. The learned potential PET-MAD searched over where the contact begins and how the two lie, and r²SCAN relaxed 2 of its lowest structures. The lowest of those was taken, with chemical potentials in the middle of their range. Short anneals with that potential then found no lower arrangement of the same atoms. The search may have missed a lower structure, and kept only abrupt ones, so any mixing or further reaction of the two crystals is left out. The structure wasn't compared with a measured one.", "definitions": "The segregation energy is that of the cell with H on the lowest site found at the interface, less that with it on the lowest found in one side's interior, both as an interstitial. It is negative where the dopant prefers the interface, which reaches from about 2.8 Å under the boundary to 4.1 Å over it. The boundary is the height at which GaN, below, meets TiN. The energies in sites count from that lowest site at the interface. Every cell is neutral and has one dopant, so in an interior too the dopants form a sheet. Its carriers can pass to the other side, 1 to 2 nm away, so that reference isn't a bulk crystal's at a set Fermi level. The shift is the doped cell's barrier for electrons less the clean cell's, from the electrostatic potential at the deep atoms of each side, so that it includes any band bending in the first 1 to 2 nm. The barrier for holes changes by as much the other way. A barrier lies between the Fermi level and a band edge of bulk GaN, and is negative where the Fermi level is in that band. It wasn't tried in place of Ga, N or Ti, where it may lie lower.", "warnings": ["In r²SCAN the fit leaves TiN under a mean tension of 10.9 GPa, which can move a misfitting dopant's energy there by tenths of an eV from a relaxed film's.", "Inside GaN the dopant trades some charge with TiN, which lowers that reference by an amount that depends on its depth and density.", "Some of these results are doubtful; see the notes after them."], "dopant_density_in_1e14_per_cm2": 3.03, "segregation_energy_eV": {"from the interior of GaN": {"r2SCAN": -4.19, "HSE06": -4.3}, "from the interior of TiN": {"r2SCAN": -3.43, "HSE06": -3.39}}, "electron_barrier_shift_eV": {"r2SCAN": -0.1, "HSE06": -0.1}, "lowest_site_at_the_interface": {"relaxed_in": "r2SCAN", "place": "the interface", "sort": "as an interstitial", "height_over_the_boundary_A": -0.3, "neighbours": "1 N at 1.02 Å", "largest_move_of_another_atom_A": 1.2}, "partition_energy_eV": {"inside TiN less inside GaN": {"r2SCAN": -0.77, "HSE06": -0.91}}, "barriers_eV": {"r2SCAN": {"clean": {"for electrons": 0.66, "for holes": 1.69}, "doped": {"for electrons": 0.56, "for holes": 1.79}}, "HSE06": {"clean": {"for electrons": 0.93, "for holes": 2.27}, "doped": {"for electrons": 0.83, "for holes": 2.37}}}, "at_a_lower_density_in_r2SCAN": {"dopant_density_in_1e14_per_cm2": 0.76, "segregation_energy_eV": {"from the interior of GaN": -3.66, "from the interior of TiN": -3.53}, "electron_barrier_shift_eV": -0.02, "neighbours_at_the_interface": "1 N at 1.02 Å"}, "sites": [{"relaxed_in": "r2SCAN", "place": "the interior of GaN", "sort": "as an interstitial", "height_over_the_boundary_A": -13.8, "neighbours": "3 Ga at 2.01 to 2.02 Å", "moment_muB": {"r2SCAN": 1.0}, "counts_as_the_interface": false, "energy_eV": {"r2SCAN": 4.24}}, {"relaxed_in": "r2SCAN", "place": "the interior of GaN", "sort": "as an interstitial", "height_over_the_boundary_A": -10.7, "neighbours": "1 N at 1.04 Å", "counts_as_the_interface": false, "energy_eV": {"r2SCAN": 4.19, "HSE06": 4.3}, "raises_the_upper_ends_levels_against_the_lowers_by_eV": {"r2SCAN": 1.48}}, {"relaxed_in": "r2SCAN", "place": "the interface", "sort": "as an interstitial", "height_over_the_boundary_A": -2.7, "neighbours": "3 Ga at 2.02 Å", "moment_muB": {"r2SCAN": 1.0}, "counts_as_the_interface": true, "energy_eV": {"r2SCAN": 4.22}, "electron_barrier_shift_eV": {"r2SCAN": 0.08}}, {"relaxed_in": "r2SCAN", "place": "the interface", "sort": "as an interstitial", "height_over_the_boundary_A": -2.7, "neighbours": "3 Ga at 1.80 to 2.00 Å", "counts_as_the_interface": true, "energy_eV": {"r2SCAN": 4.2}, "electron_barrier_shift_eV": {"r2SCAN": 1.05}}, {"relaxed_in": "r2SCAN", "place": "the interface", "sort": "as an interstitial", "height_over_the_boundary_A": -2.5, "neighbours": "1 N at 1.03 Å", "largest_move_of_another_atom_A": 1.1, "counts_as_the_interface": true, "energy_eV": {"r2SCAN": 2.95}, "electron_barrier_shift_eV": {"r2SCAN": -0.11}}, {"relaxed_in": "r2SCAN", "place": "the interface", "sort": "as an interstitial", "height_over_the_boundary_A": -0.3, "neighbours": "1 N at 1.02 Å", "largest_move_of_another_atom_A": 1.2, "counts_as_the_interface": true, "energy_eV": {"r2SCAN": 0.0, "HSE06": 0.0}, "electron_barrier_shift_eV": {"r2SCAN": -0.1, "HSE06": -0.1}}, {"relaxed_in": "r2SCAN", "place": "the interior of TiN", "sort": "as an interstitial", "height_over_the_boundary_A": 7.6, "neighbours": "4 Ti at 1.71 to 1.96 Å", "counts_as_the_interface": false, "energy_eV": {"r2SCAN": 3.43, "HSE06": 3.39}}, {"relaxed_in": "r2SCAN", "place": "the interior of TiN", "sort": "as an interstitial", "height_over_the_boundary_A": 8.8, "neighbours": "4 Ti at 1.71 to 1.97 Å", "counts_as_the_interface": false, "energy_eV": {"r2SCAN": 3.43}}], "change_in_an_electrons_potential_energy": {"about": "In r²SCAN, with the dopant on that lowest site: the median over the other atoms in slices of 4 Å, against the deep atoms of GaN.", "height_over_the_boundary_A": [-24, -22, -18, -14, -10, -6, -2, 2, 6, 10, 14, 17], "eV": [0.0, -0.01, 0.0, 0.01, 0.01, 0.02, 0.02, -0.04, 0.12, 0.09, 0.1, 0.1]}, "structures": {"about": "Cartesian positions in Å, both relaxed in r²SCAN. The doped one has the lowest site at the interface, and began from PET-MAD's relaxed structure. Atoms count from 1.", "cell": [[3.1829, 5.1839, 0.0], [-3.1829, 5.1839, 0.0], [0.0, 0.0, 56.4434]], "boundary_z": 32.0, "held_atoms": [1, 2, 3, 4, 17, 18, 19, 20, 33, 34, 35, 36, 114, 115, 121, 122, 128, 129, 135, 136], "clean": ["Ga -0.014 0.068 7.989", "N -0.014 8.463 8.123", "Ga 1.577 2.587 9.001", "N -1.606 5.836 8.976", "Ga -1.606 5.200 10.806", "N -1.606 3.245 10.819", "Ga -0.015 7.787 11.741", "N -0.015 5.835 11.733", "Ga -0.015 5.197 13.570", "N -0.015 3.243 13.575", "Ga 1.576 7.787 14.494", "N 1.576 5.834 14.491", "Ga 1.576 5.195 16.328", "N 1.576 3.242 16.331", "Ga -0.016 2.602 17.249", "N -0.016 0.650 17.247", "Ga -0.014 5.252 7.989", "N -0.014 3.280 8.123", "Ga 1.577 7.771 9.001", "N 1.577 5.836 8.976", "Ga 1.577 5.200 10.806", "N 1.577 3.245 10.819", "Ga -0.015 2.603 11.741", "N -0.015 0.651 11.733", "Ga 3.168 5.197 13.570", "N -0.015 8.427 13.575", "Ga 1.576 2.603 14.494", "N -1.607 5.834 14.491", "Ga -1.607 5.195 16.328", "N -1.607 3.242 16.331", "Ga -0.016 7.786 17.249", "N -0.016 5.833 17.247", "H -0.014 0.525 6.500", "H -0.014 8.107 7.168", "H -0.014 5.709 6.500", "H -0.014 2.923 7.168", "Ga 3.167 5.194 19.084", "N -0.016 8.425 19.087", "Ga 1.575 2.602 20.006", "N -1.608 5.833 20.002", "Ga -1.608 5.193 21.838", "N -1.608 3.240 21.845", "Ga -0.017 7.784 22.765", "N -0.016 5.832 22.755", "Ga -0.017 5.192 24.590", "N -0.017 3.239 24.606", "Ga -0.016 5.194 19.084", "N -0.016 3.241 19.087", "Ga 1.575 7.785 20.006", "N 1.575 5.833 20.002", "Ga 1.575 5.193 21.838", "N 1.575 3.240 21.845", "Ga -0.017 2.601 22.765", "N -0.016 0.648 22.755", "Ga 3.166 5.192 24.590", "N -0.017 8.423 24.606", "Ga 1.575 7.783 25.526", "N 1.575 5.831 25.502", "Ga 1.575 5.193 27.336", "N 1.575 3.238 27.373", "Ga -0.017 2.594 28.292", "N -0.017 0.647 28.238", "Ga 3.166 5.195 30.075", "N -0.017 8.440 30.151", "Ga 1.574 2.639 31.064", "N -1.608 5.859 30.902", "Ga 1.575 2.599 25.526", "N -1.608 5.831 25.502", "Ga -1.608 5.193 27.336", "N -1.608 3.238 27.373", "Ga -0.017 7.778 28.292", "N -0.017 5.831 28.238", "Ga -0.017 5.195 30.075", "N -0.017 3.256 30.151", "Ga -1.609 2.639 31.064", "N 1.574 5.859 30.902", "N 1.574 7.679 33.033", "Ti -1.609 5.760 32.867", "N -0.018 6.796 35.579", "Ti -0.018 10.165 36.540", "N -1.610 5.834 37.813", "N -0.018 10.044 33.175", "Ti -0.018 3.217 34.173", "N 1.573 4.025 35.467", "Ti 1.574 7.513 36.571", "N -0.018 3.285 37.835", "N -0.017 4.859 33.174", "Ti -0.018 8.400 34.173", "N -1.609 4.024 35.467", "Ti -1.610 7.513 36.571", "N -0.018 8.469 37.835", "N -1.609 7.678 33.034", "Ti 1.574 5.761 32.866", "N -0.018 1.612 35.579", "Ti -0.018 4.982 36.540", "N 1.573 5.834 37.813", "Ti 1.573 4.141 39.027", "N -0.018 10.174 40.216", "Ti -0.018 3.261 41.415", "Ti -0.019 6.722 39.020", "N 1.573 7.580 40.214", "Ti -1.610 5.847 41.405", "Ti -0.018 1.538 39.020", "N -1.610 7.580 40.214", "Ti 1.573 5.847 41.405", "Ti -1.610 4.141 39.027", "N -0.019 4.991 40.216", "Ti -0.019 8.445 41.415", "N 1.573 4.122 42.607", "Ti 1.573 7.578 43.804", "N -0.019 3.252 45.011", "Ti -0.019 6.705 46.219", "N 1.572 7.578 47.360", "Ti -1.611 5.889 48.745", "N -0.019 6.749 49.943", "N -0.019 6.713 42.604", "Ti -0.019 10.167 43.797", "N -1.610 5.844 45.010", "Ti 1.572 4.111 46.214", "N -0.019 10.171 47.360", "Ti -0.020 3.297 48.745", "N 1.572 4.157 49.943", "N -0.019 1.529 42.604", "Ti -0.019 4.983 43.798", "N 1.573 5.844 45.010", "Ti -1.611 4.111 46.214", "N -0.019 4.987 47.360", "Ti -0.020 8.481 48.745", "N -1.611 4.157 49.943", "N -1.610 4.122 42.607", "Ti -1.610 7.578 43.804", "N -0.019 8.436 45.011", "Ti -0.019 1.521 46.219", "N -1.610 7.578 47.360", "Ti 1.572 5.889 48.745", "N -0.019 1.565 49.943"], "doped": ["Ga -0.014 0.068 7.996", "N -0.014 8.463 8.130", "Ga 1.577 2.587 9.008", "N -1.606 5.836 8.982", "Ga -1.610 5.190 10.810", "N -1.610 3.234 10.827", "Ga -0.019 7.770 11.747", "N -0.018 5.818 11.741", "Ga -0.022 5.168 13.576", "N -0.022 3.215 13.583", "Ga 1.569 7.753 14.499", "N 1.569 5.800 14.498", "Ga 1.567 5.149 16.334", "N 1.566 3.196 16.339", "Ga -0.025 2.550 17.255", "N -0.025 0.598 17.254", "Ga -0.014 5.252 7.996", "N -0.014 3.280 8.130", "Ga 1.577 7.771 9.008", "N 1.577 5.836 8.982", "Ga 1.573 5.190 10.810", "N 1.573 3.234 10.827", "Ga -0.019 2.586 11.747", "N -0.018 0.634 11.741", "Ga 3.161 5.168 13.576", "N -0.022 8.399 13.583", "Ga 1.569 2.569 14.499", "N -1.613 5.800 14.498", "Ga -1.616 5.149 16.334", "N -1.617 3.196 16.339", "Ga -0.025 7.734 17.255", "N -0.025 5.781 17.254", "H -0.014 0.525 6.507", "H -0.014 8.107 7.175", "H -0.014 5.709 6.507", "H -0.014 2.923 7.175", "Ga 3.156 5.131 19.089", "N -0.027 8.361 19.095", "Ga 1.564 2.533 20.012", "N -1.619 5.764 20.009", "Ga -1.620 5.114 21.844", "N -1.620 3.161 21.854", "Ga -0.029 7.700 22.772", "N -0.028 5.747 22.761", "Ga -0.028 5.098 24.594", "N -0.029 3.144 24.615", "Ga -0.027 5.131 19.089", "N -0.027 3.178 19.095", "Ga 1.564 7.717 20.013", "N 1.564 5.764 20.009", "Ga 1.563 5.114 21.843", "N 1.563 3.160 21.853", "Ga -0.028 2.516 22.772", "N -0.029 0.563 22.761", "Ga 3.153 5.098 24.594", "N -0.029 8.328 24.615", "Ga 1.562 7.682 25.533", "N 1.563 5.730 25.512", "Ga 1.563 5.083 27.346", "N 1.563 3.129 27.390", "Ga -0.033 2.481 28.306", "N -0.021 0.533 28.240", "Ga 3.188 5.061 30.066", "N -0.002 8.309 30.171", "Ga 1.563 2.544 31.054", "N -1.619 5.748 30.938", "Ga 1.562 2.502 25.537", "N -1.620 5.734 25.503", "Ga -1.620 5.084 27.329", "N -1.620 3.128 27.379", "Ga -0.024 7.665 28.306", "N -0.036 5.718 28.240", "Ga -0.062 5.061 30.065", "N -0.054 3.125 30.171", "Ga -1.619 2.449 31.143", "N 1.563 5.719 30.817", "N 1.565 7.698 33.085", "Ti -1.618 5.722 32.897", "N 0.054 6.807 35.503", "Ti 0.047 10.222 36.601", "N -1.615 5.893 37.803", "N -0.140 10.158 33.239", "Ti -0.049 3.266 34.080", "N 1.568 4.142 35.416", "Ti 1.568 7.607 36.625", "N -0.008 3.310 37.820", "N 0.088 4.975 33.240", "Ti -0.008 8.450 34.078", "N -1.615 4.102 35.483", "Ti -1.615 7.597 36.547", "N -0.037 8.494 37.820", "N -1.618 7.658 33.024", "Ti 1.564 5.789 34.196", "N -0.102 1.624 35.503", "Ti -0.093 5.038 36.602", "N 1.569 5.883 37.823", "Ti 1.569 4.172 39.024", "N -0.024 10.206 40.215", "Ti -0.020 3.293 41.419", "Ti -0.046 6.749 39.000", "N 1.569 7.610 40.210", "Ti -1.613 5.874 41.393", "Ti 0.001 1.565 39.000", "N -1.614 7.617 40.217", "Ti 1.570 5.882 41.415", "Ti -1.614 4.165 39.019", "N -0.020 5.022 40.215", "Ti -0.023 8.477 41.419", "N 1.570 4.148 42.604", "Ti 1.570 7.597 43.804", "N -0.020 3.269 45.010", "Ti -0.022 6.721 46.221", "N 1.571 7.587 47.361", "Ti -1.611 5.889 48.745", "N -0.019 6.749 49.943", "N -0.024 6.737 42.602", "Ti -0.010 10.185 43.796", "N -1.612 5.863 45.010", "Ti 1.571 4.134 46.222", "N -0.027 10.181 47.360", "Ti -0.020 3.297 48.745", "N 1.572 4.157 49.943", "N -0.019 1.553 42.602", "Ti -0.033 5.001 43.796", "N 1.571 5.861 45.008", "Ti -1.612 4.122 46.204", "N -0.014 4.997 47.360", "Ti -0.020 8.481 48.745", "N -1.611 4.157 49.943", "N -1.613 4.144 42.602", "Ti -1.613 7.596 43.808", "N -0.022 8.453 45.010", "Ti -0.019 1.537 46.221", "N -1.612 7.588 47.362", "Ti 1.572 5.889 48.745", "N -0.019 1.565 49.943", "H 1.561 5.328 31.761"]}, "notes_on_the_results": {"warnings": ["In r²SCAN the segregation energy from GaN changes by +0.53 eV at the lower density, so the main value isn't a lone dopant's."]}, "run_times": ["r²SCAN relaxation in our DFT code, 36 runs (136 to 137 atoms): 215 to 1,828 s each on 16 vCPUs (AMD EPYC).", "search of the dopant's sites with the learned potential PET-MAD (136 atoms): 253 s on 16 vCPUs (Intel Xeon).", "r²SCAN single point in our DFT code, 17 runs (136 to 137 atoms): 137 to 595 s each on 16 vCPUs (AMD EPYC).", "r²SCAN single point in our DFT code, 2 runs (137 atoms): 592 to 659 s each on 32 vCPUs (AMD EPYC).", "HSE06 single point in our DFT code, 4 runs (136 to 137 atoms): 437 to 711 s each on 60 vCPUs (Intel Xeon).", "HSE06 single point in our DFT code, 4 runs (136 to 137 atoms): 347 to 496 s each on 32 vCPUs (AMD EPYC).", "r²SCAN relaxation in our DFT code, 4 runs (544 to 545 atoms): 427 to 3,282 s each on 32 vCPUs (AMD EPYC).", "r²SCAN single point in our DFT code, 4 runs (544 to 545 atoms): 574 to 1,150 s each on 60 vCPUs (AMD EPYC, Intel Xeon).", "r²SCAN band edges of a bulk crystal in our DFT code, 2 runs (4 atoms): 7 to 9 s each on 16 vCPUs (AMD EPYC).", "HSE06 band edges of a bulk crystal in our DFT code (4 atoms): 11 s on 16 vCPUs (AMD EPYC)."]}